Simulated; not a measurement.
{"formula": "PtAuGe3", "space_group": "C2/m", "property": "relaxed structure and formation energy", "method": {"name": "r²SCAN", "program": "dft", "known_error": "On alloys and other crystals with few anions or none in our tests, it missed measured formation enthalpies by 0.05 eV per atom and volumes by 1.5% on average. Its competing phases and elements may have used any of our builds. Put on one zero, their energies agreed within 0.13 meV per atom in nine of ten, but about one magnetic run in fifty ended in another state."}, "notes": ["A learned potential took the relaxation's first steps, and DFT finished it. No distortion of lower symmetry was looked for, except any that an order of spins or orbitals brings, so the crystal may be unstable against one.", "The values with spin–orbit coupling rest on a further run, with no atom moved. All the others leave it out.", "The hull is built from a list of measured and predicted phases of these elements, in the same method. Most of those were relaxed by a learned potential and then loosely by DFT, which in a few left the potential's cell as it was.", "In our tests the cohesive energies of 22 transition metals missed by 0.4 eV per atom on average, and a compound carries its elements' errors in proportion.", "The states at the Fermi level are averaged over about 0.1 eV.", "A label such as Ge1 counts that element's sites, in the structure's order.", "The formation energy is relative to fcc Pt, fcc Au and diamond Ge.", "Our list of phases has no other structure of this formula, so none was compared."], "structure": {"cell": {"a": 12.724, "b": 3.716, "c": 8.169, "beta": 97.1}, "sites": [["Pt", "4i", 0.1487, 0, 0.3229], ["Au", "4i", 0.3433, 0, 0.1634], ["Ge", "4i", 0.0997, 0, 0.0215], ["Ge", "4i", 0.2103, 0, 0.6284], ["Ge", "4i", 0.4751, 0, 0.6454]], "relaxed_in": "r²SCAN", "before_relaxation": {"source": "a calculated one from the Alexandria database", "space_group": "C2/m", "cell": {"a": 12.639, "b": 3.863, "c": 8.205, "beta": 99.01}, "sites": [["Pt", "4i", 0.1483, 0, 0.3249], ["Au", "4i", 0.34, 0, 0.1604], ["Ge", "4i", 0.1037, 0, 0.0167], ["Ge", "4i", 0.2125, 0, 0.6348], ["Ge", "4i", 0.473, 0, 0.6438]]}}, "values": {"formation_energy_eV_per_atom": -0.136, "energy_above_hull_meV_per_atom": 68, "cohesive_energy_eV_per_atom": 4.28, "band_gap_eV": 0.0, "states_at_fermi_level_per_eV_per_atom": 0.35, "unenhanced_sommerfeld_coefficient_mJ_per_K2_per_mol_of_atoms": 0.83, "density_g_per_cm3": 10.57, "volume_Å3_per_atom": 19.17, "magnetic_order": "none", "formation_energy_with_spin_orbit_eV_per_atom": -0.139, "band_gap_with_spin_orbit_eV": 0.0, "states_at_fermi_level_with_spin_orbit_per_eV_per_atom": 0.36, "dimensions_of_bonding": 3, "is_polar": false, "nearest_neighbours_Å": {"Pt–Ge": 2.46, "Au–Ge": 2.56}, "neighbours": {"Pt": "6 Ge at 2.46 to 2.58 Å and 1 Au at 2.94 Å", "Au": "6 Ge (5 at 2.56 to 2.66 and 1 at 3.17 Å) and 1 Pt at 2.94 Å", "Ge1": "1 Pt at 2.46 Å, 1 Ge at 2.52 Å and 3 Au (2 at 2.56 and 1 at 3.17 Å)", "Ge2": "3 Pt (1 at 2.52 and 2 at 2.58 Å) and 2 Au at 2.66 Å", "Ge3": "2 Pt at 2.47 Å, 1 Ge at 2.53 Å and 1 Au at 2.62 Å"}, "shortest_distances_of_other_pairs_Å": {"Pt–Pt": 3.72, "Au–Au": 3.72}, "lowest_mixture_of_other_formulas": [{"formula": "Pt2Ge3", "space_group": "Pnma", "share_of_atoms": 0.5, "formation_energy_eV_per_atom": -0.408, "structure_is_from": "the Materials Project"}, {"formula": "Ge", "share_of_atoms": 0.3}, {"formula": "Au", "share_of_atoms": 0.2}], "energy_above_that_mixture_meV_per_atom": 68}, "notes_on_the_results": {"notes": ["No lower state came from starting with parallel spins."]}, "run_times": {"relaxation_and_ground_state": ["The learned potential PET-MAD, first guess at the structure, which DFT may not use (10 atoms): 12 s on 4 vCPUs (Intel Xeon).", "r²SCAN single point, 2 runs (10 atoms): 15 s (200 k-points, light settings) and 17 s (60 k-points, spin-polarised) on 4 vCPUs (AMD EPYC).", "r²SCAN single point, 3 runs (10 atoms): from 8 s (200 k-points, spin-polarised, light settings) to 12 s (480 k-points) on 16 vCPUs (AMD EPYC), summing to 29 s.", "r²SCAN relaxation, 2 runs (10 atoms, 8 steps): 14 s (200 k-points) and 38 s (480 k-points) on 16 vCPUs (AMD EPYC).", "r²SCAN single point with band energies (10 atoms, 240 k-points, bands at 314 k-points): 22 s on 16 vCPUs (AMD EPYC).", "r²SCAN single point with density of states (10 atoms, 108 k-points, 864-point k-mesh for the density of states): 20 s on 16 vCPUs (AMD EPYC).", "r²SCAN+SOC single point with density of states (10 atoms, 108 k-points, 864-point k-mesh for the density of states): 47 s on 16 vCPUs (AMD EPYC).", "Together these used 48 vCPU-minutes."]}}